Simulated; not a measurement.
{"formula": "TiFe3Rh4", "space_group": "P4/mmm", "property": "magnetic ground state among collinear orders", "method": {"name": "r²SCAN", "program": "dft", "known_error": "On metals of V to Ni other than oxides and halides in our tests, it told rightly whether a magnet has a net moment or is an antiferromagnet in 82 of 96, made strong magnets' net moments 14% too large on average, and gave moments to 13 of 22 that have no magnetic order. Its competing phases and elements may have used any of our builds. Put on one zero, their energies agreed within 0.13 meV per atom in nine of ten, but about one magnetic run in fifty ended in another state."}, "notes": ["The moments are spins alone, and a site's is that within a sphere whose radius is about 0.4 of its atom's shortest bond.", "A label such as Fe1 counts that element's sites, in the structure's order.", "Moments that are too large can reverse the polarisation's sign, as they do in iron.", "r²SCAN puts the magnetic metals Cr, Fe and Co too low in energy beside many of their compounds, so one that has been made can seem unstable, most of all where that element is among its competing phases.", "In our tests r²SCAN made most magnetic metals' net moments too large, a few by over half. A weak moment can be several times too large, and even a large one may not be real."], "caution": "Some of these results are doubtful; see the notes after them.", "structure": {"cell": {"a": 4.203, "c": 6.19}, "sites": [["Ti", "1a", 0, 0, 0], ["Fe", "1b", 0, 0, 0.5], ["Fe", "1c", 0.5, 0.5, 0], ["Fe", "1d", 0.5, 0.5, 0.5], ["Rh", "4i", 0, 0.5, 0.252]], "relaxed_in": "r²SCAN", "starting_structure": "a calculated one from the Alexandria database"}, "values": {"magnetic_order": "ferromagnetic", "kind_of_order_is_decided_in_this_method": true, "net_moment_μB_per_formula_unit": 13.16, "magnetisation_T": 1.4, "site_moments_μB": {"Ti": -0.12, "Fe1": 3.44, "Fe2": 3.41, "Fe3": 3.42, "Rh": 0.85}, "spin_polarisation_at_fermi_level_percent": -74, "list_of_orders": [{"order": "parallel spins", "energy_meV_per_magnetic_atom": 0}, {"order": "spins opposed in all of the Fe1–Fe3 pairs at 2.96 Å and all of the Fe2–Fe3 pairs at 3.12 Å", "energy_meV_per_magnetic_atom": 40}, {"order": "spins opposed in none of the Fe1–Fe3 pairs at 2.96 Å and half of the Fe2–Fe3 pairs at 3.12 Å", "energy_meV_per_magnetic_atom": 51}]}, "ground_state": {"method": "r²SCAN", "program": "dft", "energy_above_hull_meV_per_atom": 48}, "notes_on_the_results": {"notes": ["By their coarse meshes of k-points, the list's energies can be several meV off.", "The polarisation is averaged over about 0.1 eV, and is negative since it favours the minority spin.", "This is the lowest state found from 15 collinear starts. The list's distances and energies, per Fe, are from rougher runs with fewer k-points, on the structure relaxed from parallel spins. With the two compared states relaxed and with the full k-points, the best other state (spins opposed in none of the Fe1–Fe3 pairs at 2.96 Å and all of Fe2–Fe3 at 3.12 Å) lies 31 meV per Fe higher. The list leaves out further states, from +64 up.", "The best other state, which lay at +64 meV per Fe in the rougher runs, has relaxed into a structure that differs from the ground state's by a strain of up to 5.5%. A start with parallel spins that is relaxed from there reaches no clearly lower form.", "The ground state leaves out spin–orbit coupling, which is strong on Rh, and can change or remove the moments, and with them the order and any gap."]}}